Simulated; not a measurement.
{"formula": "Tl3NpS3", "space_group": "P2_1/m", "property": "Mössbauer parameters", "of": {"nucleus": "237Np"}, "method": {"name": "r²SCAN+rVV10", "program": "dft", "known_error": "In our tests its isomer shifts missed 6 measured ones by 6 mm/s on average, of a range of 92."}, "notes": ["The parameters are for atoms at rest. They are calculated with harder PAW data than usual. Velocities are for the γ ray of 59.54 keV. The coupling is eQVzz, for the ground level's tabulated quadrupole moment Q of +3886 mb (Stone, IAEA, INDC(NDS)-0833, 2021).", "The isomer shift is against NpAl₂, from the density at the nucleus by a straight line that is fitted to the measured shifts of 6 sites. So few sites, of which only one is in a metal, make the known error itself unsure. The one of Np(VI) was missed by 16 mm/s when it was left out of the fit. We haven't compared this nucleus's calculated couplings with measured ones.", "Spin–orbit coupling is left out, which can move the gradients at and beside Tl and Np. In our tests it moved some heavy elements' by next to nothing, and Bi's in Bi₂Se₃ by over half.", "The gradients are those of the magnetic state, whose order, uneven filling of the orbitals or slight distortion can give a site a gradient or an asymmetry that the structure's symmetry forbids.", "The remaining notes are on the crystal's structure and ground state.", "A partly filled 5f shell has several states in r²SCAN, and a calculation can end in one that is up to 0.1 eV per atom above the lowest, with another gap and another ranking of the magnetic orders.", "The ground state's moments on neptunium are the spins alone, without the orbital moments that spin–orbit coupling brings. The real moments on neptunium, and their order, may be quite different, or they may vanish.", "r²SCAN puts the filled 5f levels of neptunium too high and the empty ones too low, which can close a gap.", "r²SCAN+rVV10 can give a metal moments that are too large, or that the real one lacks, and can choose the wrong order."], "caution": "The crystal's structure or ground state is in some doubt; see the notes after the results.", "structure": {"cell": {"a": 8.48, "b": 4.108, "c": 11.733, "beta": 95.79}, "sites": [["Tl", "2e", 0.1106, 0.25, 0.3507], ["Tl", "2e", 0.1692, 0.25, 0.8608], ["Tl", "2e", 0.6669, 0.25, 0.8843], ["Np", "2e", 0.6162, 0.25, 0.3801], ["S", "2e", 0.1634, 0.25, 0.6058], ["S", "2e", 0.606, 0.25, 0.618], ["S", "2e", 0.5844, 0.25, 0.1443]], "relaxed_in": "r²SCAN+rVV10", "starting_structure": "a calculated one from the Alexandria database"}, "values": {"sites": {"Np": {"isomer_shift_mm_per_s": 18, "quadrupole_coupling_mm_per_s": null}}}, "ground_state": {"method": "r²SCAN+rVV10", "program": "dft", "energy_above_hull_meV_per_atom": 36, "magnetic_order": "antiferromagnetic", "kind_of_order_is_decided_in_this_method": false}, "notes_on_the_results": {"notes": ["At Np the calculation gives a quadrupole coupling eQVzz of +19.41 mm/s, from Vzz = +9.92 at 82° to its shortest bond (to S) and η = 0.73, with Vzz in 10²¹ V/m².", "No quadrupole coupling is given as a value, since the f shell may be partly filled, and this calculation can't be relied on for which of its orbitals are filled.", "No hyperfine field is given, since at Np it usually comes mostly from the 5f electrons' orbital moment, which needs spin–orbit coupling.", "The remaining notes are on the crystal's structure and ground state.", "The magnetic order is undecided, since the lowest states are too close to rank with confidence.", "The magnetic order is in doubt, since the runs that ranked the orders may have filled the orbitals differently.", "An earlier run with moments ended about 11 meV per atom below the ground state that is given, in a state of the electrons that the final runs didn't find again. So the crystal's energy is probably too high by about that, and the differences between its magnetic orders are in doubt.", "Spin–orbit coupling takes the ground state's density of states at the Fermi level from 0.15 to 0.21 per eV per atom."]}, "run_times": {"this_property": ["r²SCAN+rVV10 single point with electric field gradients, 2 runs (28 atoms, spin-polarised, 800 eV cutoff): 6.5 min (60 k-points) and 19 min (132 k-points) on 32 vCPUs (Intel Xeon)."]}}